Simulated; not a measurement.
{"formula": "Al4SiO8", "space_group": "C2/m", "property": "point defect", "of": {"defect": "Ti on Al's site", "site": ["Al", "4i", 0.2415, 0, 0.6399]}, "method": {"name": "r²SCAN supercell at one k-point, searched from several starting structures in PBEsol, relaxed in VASP, given its energies by single points in our DFT code, corrected for its size, and set against HSE06's band edges", "program": "VASP 6.6.1 for the supercells' structures, with our DFT code for their energies, our DFT code for the band edges and the permittivity, and pydefect 0.10.1 for the correction", "known_error": "Twenty-nine levels of Ti to Cu, nearly all in tetrahedral semiconductors, were 0.2 eV from measured ones on average, but both in gaps of over 3.5 eV were 0.8 too high; formation energies were 0.5 eV off for Schottky and Frenkel pairs, nearly all in halides, and a like calculation of neutral oxygen vacancies was 0.8 eV off. All those tests but the oxygen vacancies' had VASP's energies for the supercells, and not our DFT code's. The cells weren't relaxed again in our DFT code, which would usually change the energies only slightly. A capture's relaxation and emission peak are more sensitive to that."}, "notes": ["Where Ti has a partly filled d or f shell, its levels are less sure, since r²SCAN misplaces such a shell.", "Each charge's spin was chosen at a k-point that splits degenerate levels, and in PBEsol unless another came close there, so a higher one may be the true one. Only the nearest neighbours are listed, so longer bonds may be left out. HSE06 often makes so wide a gap too narrow, by a few tenths of an eV or, in the widest, by over 2 eV, so levels may lie further from one edge or both than is given, and one just inside the true gap may be missed. The edges' error also passes into the formation energies of charged states, and of those with a shallow or localised carrier.", "The remaining notes are on the crystal's structure and ground state.", "The gap in r²SCAN is typically 20 to 30% too narrow, by our tests."], "caution": "Some of these results are doubtful; see the notes after them.", "values": {"host_band_gap_eV": 6.63, "stable_charges": [1, 0, -1], "transition_levels": [{"charges": "+1/0", "above_valence_band_eV": 3.66, "below_conduction_band_eV": 2.97}, {"charges": "0/-1", "above_valence_band_eV": 6.02, "below_conduction_band_eV": 0.61}], "formation_energy_with_fermi_level_at_valence_band_top_eV": {"+1": -2.92, "0": 0.74, "-1": 6.76}, "formation_energy_with_fermi_level_in_mid_gap_eV": 0.4, "growth_for_these_energies": {"favours_the_defect": "most", "chemical_potentials_from_elements_at_0_K_eV": {"Ti": -1.3, "Al": -1.66}, "in_equilibrium_with": ["the phases into which the crystal would decompose, in its place", "solid Al₂O₃ from the Materials Project", "solid Ti₂O₃ from the Materials Project"]}, "unpaired_electrons": {"+1": 0, "0": 1, "-1": 2}, "capture_of_a_carrier": {"charge_before": 0, "captures": "hole", "zero_phonon_line_eV": 3.66, "relaxation_energy_eV": 1.12, "mean_phonon_energy_meV": 91, "huang_rhys_factor": 12.3, "classical_barrier_to_nonradiative_capture_eV": 1.45, "emission_peak_if_radiative_eV": 2.54, "emission_width_at_300_K_eV": 0.77}}, "structure": {"cell": {"a": 11.779, "b": 2.854, "c": 9.036, "beta": 125.56}, "sites": [["Al", "4i", 0.2415, 0, 0.6399], ["Al", "4i", 0.4611, 0, 0.2804], ["Si", "2a", 0, 0, 0], ["O", "4i", 0.1116, 0, 0.6974], ["O", "4i", 0.1577, 0, 0.2116], ["O", "4i", 0.3558, 0, 0.5391], ["O", "4i", 0.4427, 0, 0.0728]], "relaxed_in": "r²SCAN", "starting_structure": "a calculated one from the Open Quantum Materials Database"}, "ground_state": {"method": "r²SCAN", "program": "our DFT code", "energy_above_hull_meV_per_atom": 61, "magnetic_order": "none"}, "notes_on_the_results": {"notes": ["Charges from +1 to −1 were calculated, in a supercell of 104 atoms whose images lie 10.7 Å apart. There, at one mean-value k-point, away from Γ, VASP relaxed 13 defect structures with PBEsol, and then, with r²SCAN, the best at each charge that the defect held. A relaxation stops, often at its first step in the second functional, once it is predicted to gain under 4 meV more in the first or 8 meV in the second, and that gain is counted. One that runs out of steps may have up to 50 meV left. The size correction (after Kumagai and Oba) uses a static permittivity of 7.1 to 10.0 by axis. Of two sites it is on the one that is lowest at a charge of +1, by 0.27 eV in PBEsol. Its other charges were started only there, and on another site its levels may differ.", "Aligned by the mean electrostatic potential, HSE06's valence-band top lies 0.94 eV below r²SCAN's, and its conduction-band bottom 0.15 eV above r²SCAN's, whose gap is 5.54 eV with the supercell's settings. Unless it is said below, a deep level stays put while those edges move, so its depth changes by that edge's shift.", "The formation energies and levels are from single points in our DFT code with r²SCAN, at the same k-point, on the structures that VASP relaxed: the perfect cell's and the defect's at charges of +1, 0 and −1. The elements' energies are our DFT code's too, as the chemical potentials are. The structures, the spins, the orbitals that decide which states count and the relaxation that follows a capture are VASP's. So are r²SCAN's own gap and band edges above, and the energy by which the perfect crystal traps a carrier, which therefore compares only roughly with the energies here.", "At a charge of +1, it has 6 O at 1.85 to 2.08 Å, where Al had 6 O at 1.84 to 2.02 Å. At a charge of 0, with one unpaired electron and 94% of the atoms' spin on one Ti, it has 6 O at 1.96 to 2.11 Å, where Al had 6 O at 1.84 to 2.02 Å. At a charge of −1, with two unpaired electrons and 96% of the atoms' spin on one Ti, it has 6 O at 2.05 to 2.18 Å, where Al had 6 O at 1.84 to 2.02 Å.", "These energies put the crystal 61 meV per atom above its competing phases of other formulas, so it is taken as level with them, which narrows the chemical potentials' range or fixes them.", "At a charge of 0 the defect can capture a hole from the valence-band top, which frees 3.66 eV. The atoms then move, by 1.2 amu^½ Å in mass-weighted distance, and give 1.12 eV to phonons, so the emission peaks at 2.54 eV. Of that relaxation, 0.43 eV is the correction for the cell's size, mostly for the ions' polarisation beyond it. The motion and its forces are only those within the cell. By the forces that set off that motion, the phonons' mean energy is 91 meV, and so the Huang–Rhys factor is 12. That makes the band 0.75 eV wide at half its height in the cold, and 0.77 eV at 300 K. The two states' parabolas cross 1.4 eV up, which is the classical barrier to capture without light. Any error in HSE06's gap passes into these energies. Stiff modes rule the phonons' mean energy, so the Huang–Rhys factor is a lower bound. This isn't the light of a transition within Ti's own d or f shells, which wasn't calculated. The hole is taken from its band's edge, though by this method it first traps itself in this crystal, by 0.79 eV, which would lower the zero-phonon line by as much. In our tests in GaN, this method's emission peaks were 0.15 to 0.9 eV too low.", "O₂ is taken as no richer than at 1000 K and 1 bar, and all else is at 0 K. With the Fermi level less than 2.92 eV above the valence-band top its energy is below zero, so it would form until it had pushed the Fermi level back. No growth is in equilibrium with so unstable a crystal. Its own atoms' chemical potentials are on average 0.06 eV higher than those that are used, and one element's may be many times that, which would shift the formation energies, but not the levels."]}, "run_times": {"this_property": ["Our DFT code, r²SCAN single point, 5 runs: from 5 s (13 atoms, 80 k-points) to 77 s (104 atoms, 1 k-point, spin-polarised, charged cell) on 4 vCPUs (Intel Xeon), summing to 3.4 min.", "Our DFT code, HSE06 single point with band energies (13 atoms, 48 k-points, bands at 1 k-point): 3.9 min on 16 vCPUs (AMD EPYC).", "Our DFT code, r²SCAN single point with band energies (13 atoms, 144 k-points, bands at 4 k-points): 7 s on 4 vCPUs (AMD EPYC).", "Our DFT code, r²SCAN DFPT Γ-point phonons, permittivity and Born charges with their ground state (13 atoms, 80 k-points, further k-points of its own for the field's response): 16 s on 16 vCPUs (AMD EPYC).", "pydefect, finite-size charge corrections, 14 runs: 2 to 3 s each on 4 vCPUs, summing to 31 s.", "Its runs, timed or not, include those on the perfect crystal, and any on an element, but not those behind its hull of competing phases."]}}